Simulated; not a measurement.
{"formula": "SrMgIn2Ga", "space_group": "I-4m2", "property": "orbital make-up of the electronic states", "method": {"name": "r²SCAN, with Löwdin's projections of the states", "program": "our DFT code", "known_error": "In our tests on 61 crystals, our DFT code and VASP agreed within 0.05 eV on a centre and 1 point on a share nine times in ten, but another choice of orbitals often changes a share by 10 to 60% of itself, and typically moves a centre by 0.1 eV, or by 0.3 for an early metal's d and 0.7 for a metal's p."}, "notes": ["Our DFT code projects the states on free atoms' orbitals, made orthogonal by Löwdin's method, and our own script averages over energy, so counts and shares are approximate.", "A shell's centre is the mean energy of the middle 80% of its filled states, over all its element's atoms, and its marks are the means around their 10% and 90% points. Its count includes its share of the bonds, so a formally empty shell has one too.", "Energies are from the Fermi level, and states are counted down to −17 eV. A shell may have gaps between its marks, so its centre is a mean and needn't be a level. Weight in a distant band can pull a mark far out, and the centre too.", "Densities of states are of both spins, and are converged to about 5%, except beside narrow peaks and in dips. Those at the Fermi level are averaged over about 0.1 eV, so beside a steep edge they take in its tail.", "The rest of the states lies in shells that aren't named, such as most elements' outer s, or in no orbital, as between the atoms. Most metals' empty p shells aren't projected on, so their neighbours' counts and shares take in part of that weight.", "The empty d shell of Sr is projected on for the shares, and not for the counts.", "The d shell of Sr is wide enough to take in part of the neighbours' states, so its weight at the Fermi level can be too high.", "These states are calculated without spin–orbit coupling, which would split In 5p."], "values": {"filled_shells": {"In 5s": {"electrons_per_atom": 1.2, "centre_eV": -6.01, "lower_mark_eV": -8.4, "upper_mark_eV": -2.5}, "In 5p": {"electrons_per_atom": 2.8, "centre_eV": -2.4, "lower_mark_eV": -6.2, "upper_mark_eV": -0.6}, "Ga 4s": {"electrons_per_atom": 1.2, "centre_eV": -6.46, "lower_mark_eV": -8.7, "upper_mark_eV": -2.7}, "Ga 4p": {"electrons_per_atom": 2.5, "centre_eV": -2.96, "lower_mark_eV": -6.8, "upper_mark_eV": -0.9}}, "states_at_the_fermi_level_per_eV_per_atom": 0.24, "mean_states_per_eV_per_atom_in_ranges_from_the_fermi_level": {"−1.5 to 0 eV": 0.42, "−0.3 to 0 eV": 0.25, "0 to 0.3 eV": 0.22, "0 to 1.5 eV": 0.37}, "shares_at_the_fermi_level_percent": {"In 5p": 47, "Sr 4d": 23, "Ga 4p": 12, "Ga 4s": 5, "In 5s": 4, "the rest": 9}, "states_at_the_fermi_level_per_eV_per_atom_of_its_element": {"Sr 4d": 0.28, "In 5s": 0.024, "In 5p": 0.28, "Ga 4s": 0.057, "Ga 4p": 0.14}}, "structure": {"cell": {"a": 4.59, "c": 12.422}, "sites": [["Sr", "2a", 0, 0, 0], ["Mg", "2c", 0, 0.5, 0.25], ["In", "4e", 0, 0, 0.3854], ["Ga", "2d", 0, 0.5, 0.75]], "relaxed_in": "r²SCAN", "starting_structure": "a calculated one from the Alexandria database"}, "ground_state": {"method": "r²SCAN", "program": "our DFT code", "energy_above_hull_meV_per_atom": 49, "magnetic_order": "none"}, "notes_on_the_results": {"notes": ["Within 1.5 eV of the Fermi level the density of states, per eV and atom and averaged over about 0.1 eV, is highest (0.70) at −1.40 eV. It stays above half of that from −2.63 to −0.63 eV, which reaches beyond those 1.5 eV. Within 1.5 eV of the Fermi level it is lowest (0.21) at +0.20 eV."]}, "run_times": {"this_property": ["Our DFT code, r²SCAN single point with density of states, 2 runs (5 atoms, 8×8×8 k-mesh, 15×15×15 k-mesh for the density of states): 53 to 63 s each on 4 vCPUs (AMD EPYC).", "Of these, the runs added for the analysis of the shells (methods run: r²SCAN) used 3.5 vCPU-minutes.", "Of these, the runs added for the analysis of the Fermi level (methods run: r²SCAN) used 4.2 vCPU-minutes.", "A calculation may also rest on runs that weren't added for it."]}}